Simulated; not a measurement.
{"formula": "MgInAlSe4", "space_group": "I-4", "property": "vacancy", "of": {"defect": "Mg vacancy", "charge": 0}, "method": {"name": "r²SCAN+rVV10 supercell, relaxed in a fixed cell", "program": "dft", "known_error": "In 25 pure metals the vacancy's energy was 0.3 eV from the measured one on average and up to 1.1 eV off, and five vacancies other than O's in compounds with a gap were 0.2 to 1.1 eV too low; no alloy or metallic compound was checked, and of magnetic compounds only two oxides, whose O vacancies were 0.3 and 0.9 eV too high."}, "notes": ["It is in a supercell of 63 atoms that repeats every 10.9 Å.", "In the compound the chemical potential of Mg is at most its element's, and wherever it is lower, the vacancy costs less by as much.", "Only the neutral defect was calculated, though in a crystal with a gap a charged one may cost less.", "The remaining notes are on the crystal's structure and ground state.", "The gap in r²SCAN+rVV10 is typically 20 to 30% too narrow, by our tests."], "values": {"formation_energy_with_its_atom_put_in_its_element_eV": 5.06, "the_same_with_no_atom_moved_eV": 5.28, "element_as": "hcp Mg (space group P6_3/mmc)", "change_of_net_moment_muB": 2.0}, "structure": {"cell": {"a": 5.88, "c": 10.892}, "sites": [["Mg", "2a", 0, 0, 0], ["In", "2b", 0, 0, 0.5], ["Al", "2c", 0, 0.5, 0.25], ["Se", "8g", 0.2483, 0.2485, 0.1409]], "relaxed_in": "r²SCAN+rVV10", "starting_structure": "a calculated one from the Alexandria database"}, "ground_state": {"method": "r²SCAN+rVV10", "program": "dft", "energy_above_hull_meV_per_atom": 4, "magnetic_order": "none"}, "notes_on_the_results": {"notes": ["Relaxing moves the nearest atoms: 4 Se by 0.08 to 0.41 Å inwards. The distances that shorten by 0.4 Å or more, to under 3.6 Å, are 2 Se–Se from 4.24 to 3.59 Å.", "The crystal's gap in r²SCAN+rVV10 is 2.41 eV, and the vacancy leaves 2.0 empty states in it, about 0.6 eV above the valence band. Its filled levels lie up to about 0.1 eV above the valence band.", "A learned potential (PET-OMat) gave DFT its first guess, and found no other low minimum by pushing the atoms around this vacancy. Two further starting structures for DFT had a new bond between two of the vacancy's anions. One of those gave the lowest form, though those anions moved apart again. Also relaxed: the same site from its first guess, 0.09 eV higher (its largest move is Se's 0.23 Å and its highest filled level lies about 0.4 eV above the valence band); the same site from a starting structure with bonded anions, 0.20 eV higher (its largest move is Se's 1.26 Å, its shortest new contact is Se–Se at 2.48 Å and its highest filled level lies about 0.6 eV above the valence band). A hybrid might put the form with bonded anions lowest, since a functional without exact exchange favours holes that are spread out. HSE with 34.5% exact exchange and spin–orbit coupling puts the Te–Te pair of CdTe's Cd vacancy 0.52 eV under the tetrahedral form (Kavanagh et al., arXiv:2103.00984)."]}, "run_times": {"this_property": ["The learned potential PET-OMat, relaxations of a supercell with a vacancy (62 atoms, 1 defect position): 38 s on 16 vCPUs (AMD EPYC).", "r²SCAN+rVV10 relaxation in a fixed cell, 6 runs (4 k-points): from 26 s (62 atoms, 4 steps) to 47 s (62 atoms, spin-polarised, 6 steps) on 16 vCPUs (AMD EPYC), summing to 3.6 min.", "r²SCAN+rVV10 single point, 14 runs (62 atoms, spin-polarised): from 19 s (4 k-points) to 1.9 min (3×3×3 k-mesh) on 16 vCPUs (AMD EPYC), summing to 11 min.", "r²SCAN+rVV10 single point, 2 runs (7 atoms): 5 s (36 k-points) and 10 s (243 k-points) on 4 vCPUs (AMD EPYC).", "Together these used 4.0 vCPU-hours.", "Its runs, timed or not, include those on the perfect crystal, but not any shared ones behind its element's energy."]}}